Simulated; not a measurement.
{"formula": "Ca2SnMoO6", "space_group": "P2_1/c", "property": "refractive index and optical absorption", "method": {"name": "r²SCAN by independent particles, moved to HSE06's gap, without excitons, local fields, phonons or spin–orbit coupling", "program": "dft", "known_error": "We have no test on magnets, and in our tests on 54 other crystals with direct gaps over 1.2 eV, it missed the refractive index measured below the gap by 3% on average."}, "notes": ["Spin–orbit coupling, which is left out, may change the gap and this spectrum.", "The onsets share the error of HSE06's gap. In our one test on a magnet of a 4d or 5d metal HSE06's gap was about 2 eV wider than the measured one, and in 44 magnetic insulators of 3d metals it missed by 0.7 eV on average.", "Coordinates of k are in the reciprocal axes of the conventional cell.", "The remaining notes are on the crystal's structure and ground state.", "r²SCAN can choose the wrong magnetic order, or give one to a crystal that really has none."], "caution": "Some of these results are doubtful; see the notes after them.", "values": {"refractive_index_at_long_wavelengths": 2.16, "electronic_permittivity": 4.65, "refractive_index_at_589_nm": 2.17, "refractive_index_at_589_nm_by_polarisation": {"at 6° from c": 1.64, "nearly perpendicular to the bc plane": 2.23, "along b": 2.64}, "birefringence_at_long_wavelengths": 0.063, "birefringence_at_589_nm": 1.0, "abbe_number": null, "onset_of_direct_absorption_at_1_per_μm_eV": 1.86, "onset_above_band_gap_eV": 0.12, "onset_of_direct_absorption_at_10_per_μm_eV": 1.94, "direct_absorption_at_589_nm_per_μm": 24, "efficiency_of_an_ideal_solar_cell_0.5_μm_thick_by_direct_absorption_percent": 16.6}, "structure": {"cell": {"a": 5.463, "b": 5.714, "c": 9.493, "beta": 124.65}, "sites": [["Ca", "4e", 0.2653, 0.0546, 0.7497], ["Sn", "2a", 0, 0, 0], ["Mo", "2d", 0.5, 0, 0.5], ["O", "4e", 0.1536, 0.0389, 0.2548], ["O", "4e", 0.2519, 0.6975, 0.05], ["O", "4e", 0.3552, 0.1972, 0.0544]], "relaxed_in": "r²SCAN", "starting_structure": "a calculated one from the Alexandria database"}, "ground_state": {"method": "r²SCAN", "program": "dft", "energy_above_hull_meV_per_atom": 87, "magnetic_order": "ferromagnetic"}, "notes_on_the_results": {"notes": ["Every transition is moved up by 1.35 eV, which makes the least direct gap 1.76 eV, as in HSE06. The band gap in HSE06 is 1.73 eV, and without phonons nothing is absorbed between the two.", "The transition across r²SCAN's least direct gap, at the zone-boundary point k = (0.5, 0, 0), is forbidden or nearly so: its Kane energy 2|p|²/m is under 0.01 eV. No transition at that point up to 3.0 eV higher has a mean Kane energy of 1 eV.", "The polarisations' onsets lie close together: their spread, from where one reaches 1 per μm to where all do, is 0.06 eV.", "Up to 9 eV, the mean ε₂, smoothed by 0.1 eV, has peaks of 3.9 at 2.1 eV, 1.5 at 4.2 eV, 1.8 at 5.2 eV and 4.4 at 7.6 eV.", "Light of 589 nm lies above the direct gap, so the index there is the real part of a complex one, which we haven't tested and which can change fast with the wavelength. The mean index doesn't rise from 656 nm to 486, where it is 2.84 and 1.89, so it has no Abbe number.", "Sunlight (AM1.5G) offers 21.5 mA/cm² above the band gap of 1.73 eV, of which a film 500 nm thick on a mirror, with no reflection at its front, absorbs 12.7. With only the radiative loss of a perfect absorber with that gap, a film's efficiency would be 16.6%. That is as uncertain as the absorption near the edge.", "The shift exceeds the gap that it corrects, so the strength of the absorption near the edge is uncertain. Where that absorption is strong, the index is uncertain too, even at long wavelengths. In a magnet one shift for all transitions is crude, and those within an ion's own shell, which colour many such crystals, are missing.", "HSE06 can hold up moments and open a false gap in a compound of a 4d or 5d metal that is really a metal, as many ruthenates and molybdates are.", "The remaining notes are on the crystal's structure and ground state.", "Without a U, the gap in r²SCAN of a compound with moments on an open d shell can be several times too narrow."]}, "run_times": {"this_property": ["HSE06 single point with band energies (20 atoms, 36 k-points, bands at 9 k-points, spin-polarised): 93 s on 16 vCPUs (AMD EPYC).", "r²SCAN single point with independent-particle optics, 2 runs (20 atoms, 192 k-points, spin-polarised): 54 s (1 k-point for the optics, 54 empty bands) and 13 min (86 empty bands, k·p interpolation between the k-points) on 16 vCPUs (AMD EPYC).", "Together these used 4.0 vCPU-hours."]}}